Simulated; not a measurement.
{"title": "SiF₂ leaving (*Si)SiF₃, on Si(100)-(2×1), with one F on each dimer atom (after 2 F₂)", "sort": "elimination of a divalent product", "process": "chemical etching, by neutral molecules or atoms in a vacuum, with no ions, light or solvent", "equation": "(*Si)SiF₃ → *SiF + SiF₂(g)", "notation": "A star marks an atom that is bound to the rest of the solid, a dot a dangling bond, and (g) one molecule or atom in the gas.", "surface": "Si(100)-(2×1), with one F on each dimer atom. The surface had already been through (*Si)₂(*SiF)SiF + F₂(g) → (*Si)₂SiF₂ + *SiF₂. Then came (*Si)₂SiF₂ + F₂(g) → (*Si)SiF₃ + *SiF. Each earlier step gave the lowest such product that a search found, whatever its barrier.", "series": [{"series": "A surface atom hands back one end group and leaves with two (the surface: Si(100)-(2×1), with one F on each dimer atom; the site: 1; the atom's end groups: F₃; the atom's bonds to the solid: 1; the earlier steps: 2 × F₂; the group that moves: F)", "what_changes": "the reacting element", "here": "Si"}, {"series": "A surface atom hands back one end group and leaves with two (the surface: Si(100)-(2×1), with one F on each dimer atom; the site: 1; the atom's end groups: F₃; the atom's bonds to the solid: 1; the earlier steps: 2 × F₂; the group that moves: F)", "what_changes": "the atom's replaced neighbours", "here": "none"}, {"series": "A surface atom hands back one end group and leaves with two (the atom's end groups: F₃; the atom's bonds to the solid: 1; the earlier steps: 2 × F₂; the group that moves: F)", "what_changes": "the surface and its site", "here": "Si(100)-(2×1), with one F on each dimer atom; site 1; (*Si)SiF₃"}, {"series": "A surface atom hands back one end group and leaves with two (the surface: Si(100)-(2×1), with one X on each dimer atom; the site: 1; the atom's end groups: X₃; the atom's bonds to the solid: 1; the earlier steps: 2 × X₂; the group that moves: X)", "what_changes": "the halogen X", "here": "F"}], "method": {"slab": "The slab was cut from the bulk crystal, with 7 atomic layers and an H-capped back. The lowest 2 layers and their H are held. For this record DFT relaxed all but the 32 held atoms of the slab's 84 (Si₅₆H₁₆F₁₂), in a periodic cell of 10.87 by 10.87 Å at 90° (1.18 nm²) that is 25 Å high.", "dft": "Plane-wave PAW DFT, with a cutoff of 570 eV (around which the plane waves fade out), a 2×2 mesh of k-points shifted from Γ by 0.5 and 0.5 of a step, Gaussian smearing of 0.01 eV and a dipole correction. Each gas is one molecule in a box, at the same cutoff. Structures were converged on r²SCAN+rVV10's own forces, to 0.03 eV/Å unless a doubt says otherwise, by our optimiser, in which a learned potential only chooses the next point. Each energy is then a single point with a search for lower electronic states, magnetic ones included. The values in HSE06-D3(BJ), rev-vdW-DF2, RPBE and ωB97M-V are such single points on r²SCAN+rVV10's structures, and not those methods' own minima or saddles. RPBE has no dispersion term, so can put a state that dispersion binds, as it does a large adsorbed molecule, far too high.", "search": "Paths were searched with the potential PET-MAD (PET-MAD-S 1.6, learned from r²SCAN without spin), with D3(BJ) added. From 3 choices of reacting atoms it relaxed 98 poses with the bonds half made, tried to climb from 4 of them to saddles, and drove the bonds from 10 other starts, and found 10 paths, repeats included. 6 of the lowest paths were then tried in DFT. The record gives the lowest, preferring those without side reactions. Each saddle has a negative curvature in DFT, and was followed down on both sides. A lower path, or another reaction altogether, may exist. Beside those counts, a second search from 24 new starts, with another learned potential, offered DFT two further paths. The lowest product was also sought by a second search, from new starts.", "clusters": "A value “on a cluster” is the slab's in ωB97M-V, plus the named method's less ωB97M-V's on H12F4Si8, which is cut from each structure around the reacting atoms, with H on its 12 cut bonds. A gas is its own cluster. Those runs are the DFT code's, all-electron and scalar-relativistic, with the functionals in x2c-TZVPPall with added diffuse functions, and with no counterpoise correction. CCSD(T) is on restricted Hartree–Fock orbitals, with a frozen core and frozen natural orbitals, in x2c-TZVPPall, and MP2 adds the step to x2c-QZVPPall with diffuse functions, without extrapolating. Whatever the cluster leaves out, such as most of a molecule's binding by dispersion, stays the hybrid's. As a test of the cut, the change from r²SCAN+rVV10 to ωB97M-V in the barrier differs by 0.08 eV between cluster and slab, or 3% of that value.", "zero_point_terms": "They are harmonic, from the vibrations of 9 atoms at and around the reacting bonds, with all the others held.", "warnings": "The optimiser's points go through the program's interface for dynamics, which can warn of a trajectory's energy whenever the search jumps to an unrelated structure. A real change of electronic state at a given structure shows against its single point, and is then listed as a doubt."}, "known_errors": ["Against seven measured activation energies of eliminations from silanes, halodisilanes and germanes in the gas, r²SCAN+rVV10 with zero-point terms was off by 0.18 eV on average (8%), and missed our mark on the changes between like reactions (0.28 eV off, or about 100% of their mean size). On those molecules ωB97M-V (7%) and CCSD(T) (5%) met our marks. Taking SiF₂, SiCl₂, GeCl₂ or GeBr₂ out of a whole dimer on a perfect (100) terrace needed about twice the energy that their measured desorption temperatures imply (2.1 eV or 93% more, for an assumed prefactor of 10¹⁴ per second), which missed our mark, so a real face probably loses them by another route.", "In a random 44 steps with a whole barrier, a harder search from another seed moved that by a mean 0.04 eV (3%), and lowered no highest saddle by over 0.05 eV, but in two it found only a barrier 0.3 or 0.5 eV (5 or 48%) higher. Of eight with a partial or stray path, it lowered one by 1.05 eV (75% of those barriers' mean). Of 11 with no barrier, it gave a saddle in one. ", "Energies are electronic ones, extrapolated to no smearing, with no zero-point, thermal or entropy terms and no spin–orbit coupling. They hold for this slab and coverage, and the slab's size wasn't varied for this case.", "A surface that earlier steps prepared may not be in its lowest form. ", "The earlier steps leave the group in a pit, where its neighbours' new atoms can press on it, and its leaving relieves that strain. "], "reacting_bonds": {"mechanism_searched": "The reacting Si atom hands F to the Si atom below it, and leaves.", "site_and_mechanism": "directly", "bonds_to_form": ["Si41–F73"], "bonds_to_break": ["Si49–F73", "Si49–Si41"]}, "outcome": "Two saddles were found on the path. The step's largest rise is from the surface before the step to the products apart.", "values": [{"quantity": "barrier", "definition": "The energy of saddle 2 less that of the surface before the step. It's the path's largest rise from a minimum to a later saddle. Each method takes its own largest such value, among the sound states that it calculated, so in CCSD(T) on a cluster, rev-vdW-DF2, RPBE and ωB97M-V it's from the surface before the step to saddle 1.", "eV": {"r²SCAN+rVV10": 2.24, "CCSD(T) on a cluster": 2.47, "HSE06-D3(BJ)": 2.21, "rev-vdW-DF2": 1.98, "RPBE": 1.92, "ωB97M-V": 2.2}, "agreement": "The slab's 4 methods with dispersion span 0.26 eV, or 12% of r²SCAN+rVV10's value.", "zero_point_term_to_add_eV": {"r²SCAN+rVV10": -0.05}}, {"quantity": "reverse barrier", "definition": "The energy of saddle 2 less that of the path's end. It's the largest such rise on the way back from the path's end. Each method takes its own largest such value, among the sound states that it calculated, so in CCSD(T) on a cluster, rev-vdW-DF2, RPBE and ωB97M-V it's from the path's end to saddle 1.", "eV": {"r²SCAN+rVV10": 0.09, "CCSD(T) on a cluster": 0.3, "HSE06-D3(BJ)": 0.17, "rev-vdW-DF2": 0.21, "RPBE": 0.32, "ωB97M-V": 0.3}, "agreement": "The slab's 4 methods with dispersion span 0.21 eV.", "zero_point_term_to_add_eV": {"r²SCAN+rVV10": 0.0}}, {"quantity": "largest rise", "definition": "Each method's own largest rise from one state to a later one, between the reactants and the products, among the states that it calculated. In r²SCAN+rVV10 it's from the surface before the step to the products apart.", "eV": {"r²SCAN+rVV10": 2.53, "CCSD(T) on a cluster": 2.47, "HSE06-D3(BJ)": 2.4, "rev-vdW-DF2": 1.99, "RPBE": 1.92, "ωB97M-V": 2.2}, "agreement": "The slab's 4 methods with dispersion span 0.54 eV, or 21% of r²SCAN+rVV10's value.", "zero_point_term_to_add_eV": {"r²SCAN+rVV10": -0.09}}, {"quantity": "reaction energy", "definition": "The energy of the products apart less that of the surface before the step. It's negative where the step releases energy. The surface after is the lowest of 2 relaxed forms.", "eV": {"r²SCAN+rVV10": 2.53, "CCSD(T) on a cluster": 2.35, "HSE06-D3(BJ)": 2.4, "rev-vdW-DF2": 1.99, "RPBE": 1.24, "ωB97M-V": 2.17}, "agreement": "The slab's 4 methods with dispersion agree on the sign, and span 0.54 eV, or 21% of r²SCAN+rVV10's value. RPBE, without dispersion, has the same sign as r²SCAN+rVV10.", "zero_point_term_to_add_eV": {"r²SCAN+rVV10": -0.09}}, {"quantity": "reaction energy before anything leaves", "definition": "The energy of the path's end less that of the surface before the step.", "eV": {"r²SCAN+rVV10": 2.15, "CCSD(T) on a cluster": 2.17, "HSE06-D3(BJ)": 2.04, "rev-vdW-DF2": 1.78, "RPBE": 1.6, "ωB97M-V": 1.89}, "agreement": "The slab's 4 methods with dispersion agree on the sign, and span 0.37 eV, or 17% of r²SCAN+rVV10's value. RPBE, without dispersion, has the same sign as r²SCAN+rVV10.", "zero_point_term_to_add_eV": {"r²SCAN+rVV10": -0.05}}, {"quantity": "desorption energy of what leaves", "definition": "The energy of the products apart less that of the path's end. It includes the surface's relaxation afterwards, and no barrier to it was searched for.", "eV": {"r²SCAN+rVV10": 0.38, "CCSD(T) on a cluster": 0.18, "HSE06-D3(BJ)": 0.37, "rev-vdW-DF2": 0.22, "RPBE": -0.36, "ωB97M-V": 0.28}, "agreement": "The slab's 4 methods with dispersion agree on the sign, and span 0.16 eV, or 42% of r²SCAN+rVV10's value. RPBE, without dispersion, has the opposite sign to r²SCAN+rVV10.", "zero_point_term_to_add_eV": {"r²SCAN+rVV10": -0.03}}], "rate_constants": {"about": "log₁₀ of rates in s⁻¹ over one saddle at one site, by harmonic transition-state theory. Each takes its method's energies, and r²SCAN+rVV10's quantum vibrations of the atoms that the zero-point terms cover, with those under 50 cm⁻¹ raised to that. The spread is that of the methods with dispersion. It isn't the whole error, since tunnelling, other paths, anharmonic motion and the other atoms' entropy are left out. None is given where a barrier is too low for the theory, or from a molecule that the method binds by under 3kT. They haven't been checked against measurements, and aren't rates of growth or etching.", "tables": [{"of": "From the surface before the step over saddle 2. The products lie above this saddle, so the whole step can be far slower. In CCSD(T) on a cluster, rev-vdW-DF2, RPBE and ωB97M-V another of the path's rises is larger, so there the step can be slower than this.", "rates": [{"celsius": 25, "log10_per_second": {"r²SCAN+rVV10": -24.4, "CCSD(T) on a cluster": -27.5, "HSE06-D3(BJ)": -23.8, "rev-vdW-DF2": -19.4, "RPBE": -18.3, "ωB97M-V": -22.1}, "spread_in_decades": 8.1}, {"celsius": 250, "log10_per_second": {"r²SCAN+rVV10": -8.3, "CCSD(T) on a cluster": -10.1, "HSE06-D3(BJ)": -8.0, "rev-vdW-DF2": -5.4, "RPBE": -4.8, "ωB97M-V": -7.0}, "spread_in_decades": 4.7}, {"celsius": 600, "log10_per_second": {"r²SCAN+rVV10": 0.3, "CCSD(T) on a cluster": -0.8, "HSE06-D3(BJ)": 0.5, "rev-vdW-DF2": 2.0, "RPBE": 2.4, "ωB97M-V": 1.1}, "spread_in_decades": 2.8}]}, {"of": "Backwards from the path's end over saddle 2. In CCSD(T) on a cluster, rev-vdW-DF2 and ωB97M-V another of the path's rises is larger, so there the step can be slower than this.", "rates": [{"celsius": 25, "log10_per_second": {"r²SCAN+rVV10": 10.1, "CCSD(T) on a cluster": 7.2, "HSE06-D3(BJ)": 8.7, "rev-vdW-DF2": 8.7, "RPBE": null, "ωB97M-V": 7.9}, "spread_in_decades": 2.9}, {"celsius": 250, "log10_per_second": {"r²SCAN+rVV10": 10.7, "CCSD(T) on a cluster": 9.1, "HSE06-D3(BJ)": 9.9, "rev-vdW-DF2": 9.9, "RPBE": null, "ωB97M-V": 9.5}, "spread_in_decades": 1.6}, {"celsius": 600, "log10_per_second": {"r²SCAN+rVV10": 11.0, "CCSD(T) on a cluster": null, "HSE06-D3(BJ)": 10.6, "rev-vdW-DF2": null, "RPBE": null, "ωB97M-V": 10.3}}]}]}, "notes": ["A separate search over sites and conformers found no product of this equation alone that lies more than 0.05 eV below this path's."], "states": {"about": "All of these are r²SCAN+rVV10's, unless a key names another method. An atom's number is its place in the cell, and a bonded neighbour is any atom within about 1.3 times the sum of the covalent radii, which at a saddle can be a mere contact. Energies count from the surface before the step, with any arriving gas far away. An imaginary wavenumber is from DFT's curvature along a direction that the optimiser's model gave, so its size is a lower limit. Bader's charges are left out where their basins were doubtful, and on a slab with covalent bonds between like atoms, where their signs can mislead. Löwdin's are on another scale, and are too positive by the electrons that their orbitals miss, as their mean shows. A slab's gap and edges are those of the whole thin slab at its k-points, surface states and underside included, so they aren't the material's own. Those points omit Γ, so they can overstate even the slab's gap, and serve only to compare states. Where a molecule has no bound empty level, its LUMO is a state of its box. The dipole is the whole cell's, and is positive where its positive end is on top.", "in_order": [{"state": "the surface before the step", "is": "a minimum", "energy_eV": 0.0, "lengths_Å": {"Si41–F73": 3.06, "Si49–F73": 1.59, "Si49–Si41": 2.33}, "bonded_neighbours_Å": {"Si41": "Si49 2.33, Si50 2.35, Si34 2.36, Si37 2.37", "Si49": "F81 1.57, F73 1.59, F83 1.59, Si41 2.33", "F73": "Si49 1.59"}, "loewdin_charges_e": {"Si41": -0.11, "Si49": 1.7, "F73": -0.46, "mean of all atoms": 0.05}, "gap_eV": {"r²SCAN+rVV10": 1.62, "HSE06-D3(BJ)": 2.08}, "band_edges_from_the_vacuum_eV": {"r²SCAN+rVV10": {"highest_filled": -6.85, "lowest_empty": -5.24}, "HSE06-D3(BJ)": {"highest_filled": -7.24, "lowest_empty": -5.17}}, "dipole_e_Å": -1.06}, {"state": "the path's start", "is": "a minimum", "energy_eV": 0.0, "lengths_Å": {"Si41–F73": 3.06, "Si49–F73": 1.59, "Si49–Si41": 2.33}}, {"state": "saddle 1", "is": "a saddle", "energy_eV": 2.22, "lengths_Å": {"Si41–F73": 1.8, "Si49–F73": 2.23, "Si49–Si41": 2.35}, "angles_deg": {"Si49–F73–Si41": 71, "Si49–Si41–F73": 63}, "imaginary_wavenumber_per_cm": 168, "bonded_neighbours_Å": {"Si41": "F73 1.80, Si50 2.33, Si49 2.35, Si34 2.43, Si37 2.47", "Si49": "F83 1.57, F81 1.58, F82 1.90, F73 2.23, Si41 2.35", "F73": "Si41 1.80, Si49 2.23"}, "loewdin_charges_e": {"Si41": 0.34, "Si49": 1.53, "F73": -0.5, "mean of all atoms": 0.05}, "gap_eV": {"r²SCAN+rVV10": 1.58, "HSE06-D3(BJ)": 2.02}, "dipole_e_Å": -0.96, "other_bonds_since_the_reactants": "Si49–F82 formed"}, {"state": "intermediate 1", "is": "a minimum", "energy_eV": 2.16, "lengths_Å": {"Si41–F73": 1.7, "Si49–F73": 2.58, "Si49–Si41": 2.42}, "other_bonds_since_the_reactants": "Si49–F82 formed"}, {"state": "saddle 2", "is": "a saddle", "energy_eV": 2.24, "lengths_Å": {"Si41–F73": 1.65, "Si49–F73": 2.68, "Si49–Si41": 2.83}, "angles_deg": {"Si49–F73–Si41": 78, "Si49–Si41–F73": 68}, "imaginary_wavenumber_per_cm": 68, "bonded_neighbours_Å": {"Si41": "F73 1.65, Si50 2.32, Si34 2.40, Si37 2.43, Si49 2.83", "Si49": "F83 1.58, F81 1.59, F82 2.00, Si41 2.83", "F73": "Si41 1.65"}, "loewdin_charges_e": {"Si41": 0.56, "Si49": 1.3, "F73": -0.47, "mean of all atoms": 0.05}, "gap_eV": {"r²SCAN+rVV10": 1.63, "HSE06-D3(BJ)": 2.09}, "dipole_e_Å": -0.99, "other_bonds_since_the_reactants": "Si49–F82 formed"}, {"state": "the path's end", "is": "a minimum", "energy_eV": 2.15, "lengths_Å": {"Si41–F73": 1.62, "Si49–F73": 3.0, "Si49–Si41": 3.55}, "bonded_neighbours_Å": {"Si41": "F73 1.62, Si50 2.34, Si34 2.35, Si37 2.41", "Si49": "F83 1.58, F81 1.59, F82 2.28", "F73": "Si41 1.62"}, "loewdin_charges_e": {"Si41": 0.63, "Si49": 1.19, "F73": -0.46, "mean of all atoms": 0.05}, "gap_eV": {"r²SCAN+rVV10": 1.6, "HSE06-D3(BJ)": 2.06}, "dipole_e_Å": -1.05, "other_bonds_since_the_reactants": "Si49–F82 formed"}, {"state": "the surface after the step", "is": "a minimum", "lengths_Å": {"Si41–F73": 1.61}, "bonded_neighbours_Å": {"Si41": "F73 1.61, Si50 2.34, Si34 2.35, Si37 2.40", "F73": "Si41 1.61"}, "loewdin_charges_e": {"Si41": 0.66, "F73": -0.46, "mean of all atoms": 0.05}, "gap_eV": {"r²SCAN+rVV10": 1.55, "HSE06-D3(BJ)": 2.02}, "band_edges_from_the_vacuum_eV": {"r²SCAN+rVV10": {"highest_filled": -6.81, "lowest_empty": -5.26}, "HSE06-D3(BJ)": {"highest_filled": -7.19, "lowest_empty": -5.17}}, "dipole_e_Å": -1.03}, {"state": "the leaving gas", "is": "a molecule of SiF₂", "bonded_neighbours_Å": {"Si49": "F83 1.60, F81 1.60"}, "loewdin_charges_e": {"Si49": 1.11, "mean of all atoms": 0.06}, "homo_lumo_gap_eV": {"r²SCAN+rVV10": 4.47, "HSE06-D3(BJ)": 5.38}}]}, "structures": {"about": "Positions in Å of the reacting groups and the atoms that hold them, with the vacuum along +z. The minima and saddles are r²SCAN+rVV10's. The slab is periodic in its plane, so two bonded atoms may be printed a cell apart.", "the path's start": "Si34 2.75 8.23 12.44; Si37 5.33 5.40 12.38; Si41 4.17 6.91 13.78; Si49 2.85 6.69 15.70; Si50 6.05 7.75 14.92; F73 2.82 8.19 16.21; F81 3.38 5.80 16.87; F82 4.72 3.41 16.21; F83 1.30 6.37 15.47", "saddle 1": "Si34 2.76 8.11 12.53; Si37 5.34 5.52 12.44; Si41 4.14 6.89 14.11; Si49 3.99 5.55 16.04; Si50 6.12 7.78 14.96; F73 3.10 7.51 15.45; F81 5.21 5.73 17.04; F82 4.31 3.68 15.86; F83 2.76 5.32 16.97", "saddle 2": "Si34 2.79 8.17 12.43; Si37 5.30 5.44 12.47; Si41 4.12 6.93 13.99; Si49 4.52 5.38 16.33; Si50 6.07 7.74 14.97; F73 2.88 7.09 15.07; F81 5.68 5.29 17.40; F82 4.55 3.39 16.11; F83 3.20 5.30 17.19", "the path's end": "Si34 2.76 8.25 12.37; Si37 5.28 5.42 12.44; Si41 4.13 7.02 13.82; Si49 4.85 5.40 16.90; Si50 6.04 7.74 14.98; F73 3.02 6.81 14.98; F81 5.72 4.93 18.14; F82 4.67 3.23 16.25; F83 3.37 5.33 17.45"}, "run_times": ["search for the lowest product with the learned potential PET-MAD and D3(BJ), 3 runs (82 to 84 atoms): 173 to 282 s each on 16 vCPUs (AMD EPYC, Intel Xeon).", "r²SCAN+rVV10 relaxation, with the learned potential PET-MAD choosing the steps, 11 runs (80 to 84 atoms): 30 to 81 s each on 16 vCPUs (AMD EPYC, Intel Xeon).", "r²SCAN+rVV10 single point, with a search for lower electronic states, 16 runs (80 to 84 atoms): 46 to 138 s each on 16 vCPUs (AMD EPYC, Intel Xeon).", "r²SCAN+rVV10 relaxation of a molecule in the DFT code, with the learned potential PET-MAD choosing the steps, 2 runs (2 to 3 atoms): 16 to 32 s each on 8 vCPUs (AMD EPYC).", "r²SCAN+rVV10 single point of a molecule in the DFT code, with a search for lower electronic states, 2 runs (2 to 3 atoms): 18 to 41 s each on 8 vCPUs (AMD EPYC).", "relaxations with the learned potential PET-MAD and D3(BJ) (84 atoms): 162 s on 8 vCPUs (AMD EPYC).", "search for the step's paths with the learned potential PET-MAD and D3(BJ) (84 atoms): 1,706 s on 16 vCPUs (AMD EPYC).", "starts for a second search with the learned potential PET-MAD and D3(BJ) (84 atoms): 381 s on 8 vCPUs (AMD EPYC).", "searches for saddles and their ends with a learned potential, and not DFT (84 atoms): 22 s on one shared H100.", "single points on a second search's paths with the learned potential PET-MAD and D3(BJ) (84 atoms): 35 s on 4 vCPUs (AMD EPYC).", "r²SCAN+rVV10 search for saddles and their ends in the DFT code, with the learned potential PET-MAD choosing the steps (84 atoms): 1,721 s on 16 vCPUs (AMD EPYC).", "first guesses at the step's saddles with the learned potential PET-MAD and D3(BJ) (84 atoms): 293 s on 16 vCPUs (AMD EPYC).", "relaxations with a learned potential, and not DFT (81 atoms): 16 s on one shared H100.", "checks of the proposed structures with the learned potential PET-MAD and D3(BJ) (84 atoms): 16 s on 8 vCPUs (Intel Xeon).", "rev-vdW-DF2 single point of a molecule in the DFT code, with a search for lower electronic states (3 atoms): 21 s on 8 vCPUs (Intel Xeon).", "RPBE single point of a molecule in the DFT code, with a search for lower electronic states (3 atoms): 8 s on 8 vCPUs (Intel Xeon).", "HSE06-D3(BJ) single point of a molecule in the DFT code, with a search for lower electronic states (3 atoms): 15 s on 8 vCPUs (Intel Xeon).", "ωB97M-V single point of a molecule in the DFT code, with a search for lower electronic states (3 atoms): 35 s on 8 vCPUs (Intel Xeon).", "rev-vdW-DF2 single point, with a search for lower electronic states (84 atoms): 48 s on 16 vCPUs (AMD EPYC).", "RPBE single point, with a search for lower electronic states (84 atoms): 48 s on 16 vCPUs (AMD EPYC).", "HSE06-D3(BJ) single point, with a search for lower electronic states (84 atoms): 18 s on one H100.", "ωB97M-V single point, with a search for lower electronic states (84 atoms): 37 s on one H200.", "rev-vdW-DF2 single points on 4 structures in the DFT code, with a search for lower electronic states (84 atoms): 248 s on 16 vCPUs (Intel Xeon).", "RPBE single points on 4 structures in the DFT code, with a search for lower electronic states (84 atoms): 129 s on 16 vCPUs (AMD EPYC).", "HSE06-D3(BJ) single points on 4 structures in the DFT code, with a search for lower electronic states (84 atoms): 69 s on one H200.", "ωB97M-V single points on 4 structures in the DFT code, with a search for lower electronic states (84 atoms): 145 s on one H200.", "r²SCAN+rVV10 force constants by finite differences in the DFT code, 5 runs (81 to 84 atoms): 532 to 893 s each on 16 vCPUs (AMD EPYC 9755).", "r²SCAN+rVV10 force constants by finite differences in the DFT code (3 atoms): 82 s on 8 vCPUs (Intel Xeon).", "single points of a molecule or a capped cluster in HSE06-D3(BJ), ωB97M-V, r²SCAN+rVV10, in a triple-zeta basis, in the DFT code, 6 runs (3 to 24 atoms): 5 to 46 s each on 8 vCPUs (Intel Xeon).", "CCSD(T) of a molecule or a capped cluster in a triple-zeta basis, with MP2 in a quadruple-zeta one, in the DFT code, 5 runs (21 to 24 atoms): 103 to 443 s each on 32 vCPUs (AMD EPYC).", "CCSD(T) of a molecule or a capped cluster in a triple-zeta basis, with MP2 in a quadruple-zeta one, in the DFT code (3 atoms): 9 s on 8 vCPUs (Intel Xeon)."]}